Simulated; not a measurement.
{"formula": "Pd5BiSe2", "space_group": "I4/mmm", "property": "optical response and colour of a metal", "method": {"name": "r²SCAN+rVV10", "program": "dft", "known_error": "In our tests on 21 metals, its reflectance near 633 nm missed the measured one by 4 percentage points in the median, but by 19 to 28 in copper, TiN and AuAl₂, and in an earlier test by 38 in VN."}, "notes": ["The spectrum is that of independent particles, without local fields or spin–orbit coupling. The free electrons' damping isn't calculated, but taken as 0.1 eV. The transitions between bands are smeared by 0.1 eV, and their lifetimes, which would smooth peaks and dips, are left out.", "A reflectance is a flat surface's at normal incidence, and the colour is that of its mirror reflection in daylight. They and ε are means over polarisations. The film is free-standing and has that mean ε, and the sunlight is AM1.5G. The sphere is far smaller than the wavelength, and a value for a range is a mean over photon energy.", "Local fields would change ε most for light polarised perpendicular to its layers.", "The lowest plasmon is taken as the first energy at which ε₁ rises through zero with an ε₂ under 2, or under 5 if that zero is sharp. The strongest peak of energy loss can lie far higher. Over 8 eV ε₁ often grazes zero, so the plasmon can be many eV wide, and another zero could have counted. Its energy hasn't been tested against measurement."], "structure": {"cell": {"a": 4.156, "c": 17.488}, "sites": [["Pd", "2a", 0, 0, 0], ["Pd", "8g", 0, 0.5, 0.1131], ["Bi", "2b", 0, 0, 0.5], ["Se", "4e", 0, 0, 0.1898]], "relaxed_in": "r²SCAN+rVV10", "starting_structure": "a calculated one from the Alexandria database"}, "values": {"unscreened_plasma_energy_of_free_electrons_eV": 4.36, "least_unscreened_plasma_energy_over_polarisations_eV": 2.45, "polarisation_of_plasmon_and_onset": "across c", "lowest_plasmon_eV": 13.32, "interband_onset_eV": null, "reflectance_percent": {"450 nm": 57, "550 nm": 55, "633 nm": 50, "650 nm": 49}, "permittivity_at_633_nm": {"ε1": 7.0, "ε2": 22}, "interband_ε2": {"0.5 eV": 32, "0.75 eV": 20, "1 eV": 14, "1.25 eV": 13, "1.5 eV": 18, "2 eV": 23, "3 eV": 9.6, "5 eV": 6.6}, "colour_CIELAB": {"L*": 79, "a*": -3, "b*": -2, "C*": 4}, "sunlight_absorbed_by_an_opaque_piece_percent": 45, "daylight_through_a_10_nm_film_percent": 20, "width_of_hyperbolic_range_eV": 0.0, "absorption_of_a_small_sphere_in_water_um2_per_um3": {"400 to 700 nm": 17, "700 to 1350 nm": 6.5}, "mean_interband_ε2_from_800_to_2500_nm": 18}, "ground_state": {"method": "r²SCAN+rVV10", "program": "dft", "energy_above_hull_meV_per_atom": 49, "magnetic_order": "none"}, "notes_on_the_results": {"notes": ["The free electrons' plasma energy is 4.36 eV (5.0 across c and 2.4 along c). The plasmon is given for light polarised across c, where the crystal conducts best. That polarisation's ε₁ first rises through zero at 1.29 eV, but with an ε₂ of 14 that is too damped to count as a plasmon. The lowest zero that is sharp, or has little loss, is the plasmon at 13.32 eV.", "Up to 8 eV, the mean ε₂ of the transitions between bands has local peaks of 24 at 2.1 eV and 7.1 at 5.1 eV. For light polarised across c, the ε₂ of the transitions between bands is already over 1 at 0.3 eV, the lowest energy that is looked at, so no onset is given. A clear window, in which it stays under 1 just above the plasmon, is looked for only where the plasmon lies under 5 eV.", "At 633 nm, by axis, ε is 3.5 + 15i across c and 14 + 38i along c. Depending on the polarisation, it reflects 45% across c and 60% along c, a contrast of 15 points.", "Between 0.5 and 5 eV, a small sphere of it in water absorbs with its most prominent peak at 4.60 eV, where its cross-section for each volume is 59 μm² per μm³ and ε is −0.41 + 5.1i for the polarisation that absorbs most. The sphere's plasmon needs ε₁ near −3.5 and a small ε₂.", "From 3.60 eV to 4.67 eV, ε₁ is negative for one polarisation and positive for another, and that is the widest of several such stretches. But to count as hyperbolic it has to be larger in size than ε₂ in both, and no such range is 0.05 eV wide. Within that stretch it comes nearest at 4.24 eV, where ε is −1.1 + 6.5i across c and 3.5 + 5.3i along c."]}, "run_times": {"this_property": ["r²SCAN+rVV10 single point with independent-particle optics (8 atoms, 512 k-points, 142 bands, k·p interpolation between the k-points): 96 s on 4 vCPUs (AMD EPYC)."]}}